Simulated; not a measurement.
{"formula": "Nb4Fe2In5", "space_group": "P2/m", "property": "plasma frequency and Fermi velocity", "method": {"name": "r²SCAN", "program": "The DFT code and BoltzTraP2 26.3.1", "known_error": "In our tests on 28 metals, its plasma frequencies missed the measured ones by 13% in the median and were mostly too high, most of all in the magnets Fe and FeSn, at 1.7 and 2.6 times the measured."}, "notes": ["BoltzTraP2 interpolated the bands from 1053 irreducible k-points. The sums over the Fermi surface are at 300 K, without spin–orbit coupling. The plasma frequency is Drude's, unscreened. All electrons are taken to have one mean free path λ, which isn't calculated. Correlations that make electrons heavier are left out.", "These are the figures of the magnetic order that is given, and can change much with that order.", "The remaining notes are on the crystal's structure and ground state.", "r²SCAN puts the magnetic metals Cr, Fe and Co too low in energy beside many of their compounds, so one that has been made can seem unstable, most of all where that element is among its competing phases.", "r²SCAN can give a metal moments that are too large, or that the real one lacks, and can choose the wrong order."], "structure": {"cell": {"a": 7.331, "b": 3.123, "c": 9.003, "beta": 94.89}, "sites": [["Nb", "2m", 0.3127, 0, 0.1553], ["Nb", "2m", 0.2952, 0, 0.5613], ["Fe", "2n", 0.4288, 0.5, 0.3669], ["In", "1b", 0, 0.5, 0], ["In", "2n", 0.0411, 0.5, 0.3329], ["In", "2n", 0.3441, 0.5, 0.8597]], "relaxed_in": "r²SCAN", "starting_structure": "a calculated one from the Alexandria database"}, "values": {"plasma_frequency_eV": 2.23, "rms_fermi_velocity_1e5_m_per_s": 3.13, "resistivity_times_mean_free_path_1e-16_ohm_m2": 33.6, "lowest_plasma_frequency_eV": 1.73, "highest_plasma_frequency_eV": 2.92, "resistivity_times_mean_free_path_along_best_axis_1e-16_ohm_m2": 20.3, "resistivity_times_mean_free_path_along_worst_axis_1e-16_ohm_m2": 56.7}, "ground_state": {"method": "r²SCAN", "program": "dft", "energy_above_hull_meV_per_atom": 75, "magnetic_order": "antiferromagnetic"}, "notes_on_the_results": {"notes": ["The plasma frequency is 2.92 eV along b, 1.84 at 3° from a and 1.73 at 3° from the normal to the ab plane, with a root mean square of 2.23. On their own k-mesh, these sums have 0.36 states per eV and atom at the Fermi level.", "The resistivity times λ is 20.3 × 10⁻¹⁶ Ω m² along b, 44.7 at 2° from a and 56.7 at 2° from the normal to the ab plane, with a harmonic mean of 33.6."]}, "run_times": {"this_property": ["r²SCAN single point with band energies, 9 runs (22 atoms, 234 k-points, spin-polarised): from 53 s (bands at 55 k-points) to 2.6 min (bands at 320 k-points) on 16 vCPUs, summing to 18 min.", "BoltzTraP2, band interpolation and Boltzmann transport, 4 runs (22 atoms, 20 bands): from 3 s (55 irreducible k-points) to 8 s (1,053 irreducible k-points) on 4 vCPUs (Intel Xeon), summing to 18 s.", "Together these used 4.7 vCPU-hours."]}}